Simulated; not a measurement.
{"property": "binding of a point defect to a dislocation", "host": "SiC", "host_structure": "zinc-blende", "dislocation": "perfect screw dislocation", "burgers_vector": "1/2⟨110⟩, 3.08 Å long", "line": "⟨110⟩", "form": "glide set, reconstructed with a double period, which in r²SCAN lies 0.05 eV/Å above the lowest form found", "defect": "Cl in place of C", "series": ["Substitutes for C, and its vacancy, at the perfect screw dislocation (glide set) in 3C-SiC, by defect", "Cl in place of C at the dislocations of 3C-SiC, by dislocation"], "definition": "The defect's energy in the perfect crystal less that at its best place found at the core, each over the same cell without it, so that a positive value means attraction. The defect is defined by the atoms added and removed, and may take any shape. The main value has the Fermi level at the middle of each method's own gap, and on each side the charge that HSE06 makes stable there, among those found. The cores' own bands keep their filling.", "cell": "A periodic cell of 576 atoms, 12.3 Å long along the line, has two straight dislocations of opposite sign. Each lies 15 Å from the nearest other, and the cell was strained to cancel its mean stress, except along the line. They were begun undissociated, and the cell is too small for widely split partials. One dislocation takes the defect.", "method": "Plane-wave PAW DFT in our DFT code, at 0 K, with no vibrations or spin–orbit coupling. Every run has a cutoff of 330 eV (the middle of its fade, and below the program's default for many elements) and Gaussian smearing of 0.01 eV. r²SCAN relaxed the structures, at its own lattice. The values in HSE06 and a dielectric-dependent r²SCAN hybrid (15.3% exact exchange, which is 1/ε∞ in r²SCAN) are single points on those. Each supercell's energy follows our DFT code's search for lower electronic states, magnetic ones included. The reference is a perfect supercell of 576 atoms with the same length along the line. Forces are under 0.02 eV/Å, at the k-point (¼, ¼, ¼). Charged cells have Kumagai and Oba's correction, with r²SCAN's static permittivity (a mean of 9.8), and the two cells are aligned by the potential at the atoms farthest from the cores. A charge counts only where our own test finds its carriers bound to the defect, and not spread through the cell or along a core. A carrier that only a hybrid's own relaxation would trap is missed.", "search": "At the core the learned potential PET-MAD made 61 relaxations, from unlike sites and from random leaps. At each charge of the main search another learned potential relaxed 39 starts. DFT relaxed 15 structures: the lowest of those and some sites picked for their strain or bonding, and at other charges its own lowest and some with a bond opened. The perfect crystal was searched likewise, with 4 in DFT.", "known_errors": "This kind of calculation missed its small check against measurements. In Si, r²SCAN binds neutral O 44% and neutral B 90% more strongly than measured, and neutral Au 53% more weakly, though measurements average over sites. A weaker check of sites, mostly against images of nitride alloys, passed with 9 of 10: in eight cases in GaN, AlN and diamond (four from one experiment) r²SCAN puts the solute on the observed side of the core, as its size alone would, and in GaN it picks the dislocation that gathers more Al, but not the one that gathers more Mg. Binding energies in other hosts, and the charge levels, are unchecked. In 15 repeats, a cell with 1.8 times the atoms changed r²SCAN's binding by 0.025 eV (3%) on average, and by up to 0.08 eV (20%) for a charged dopant in GaAs. In 5, a longer line changed it by 0.016 eV (1%) on average. In 29 random cases, two searches from different seeds, one twice as wide and neither with exchanges of atoms, gave main values within 0.05 eV in 25. For a vacancy and an interstitial in SiC they differed by 0.6 and 0.7 eV (19 and 66%). In 6 cases the energy at some charge differed by over 0.1 eV, so the other charges and the levels are less sure. On 67 bindings in 14 semiconductors, r²SCAN in VASP differed by 0.024 eV (2%) on average, and at most by 0.18 eV (43%), for Cu in InP. That leaves out five in which VASP ended in another spin state, and those in which it gave no value. In 58 tests of r²SCAN, PBEsol and RPBE on small cells, these settings gave forces within 0.5% of those at 600 eV with the default cores.", "charge": {"at_the_core": 2, "in_the_perfect_crystal": 3}, "binding_energy_eV": {"r²SCAN": 2.03, "HSE06": 1.68, "dielectric-dependent r²SCAN hybrid": 1.99}, "agreement": "All find attraction. They span 0.35 eV, or 18% of their mean size.", "by_charge": {"+3": {"r²SCAN at the core": "3 Si at 2.10–2.27 Å, 0.0 μB", "r²SCAN in the perfect crystal": "4 Si at 2.29 Å, 0.0 μB", "binding_eV": {"r²SCAN": 1.52, "HSE06": 1.34}}, "+2": {"r²SCAN at the core": "3 Si at 2.10–2.29 Å, 1.0 μB", "r²SCAN in the perfect crystal": "4 Si at 2.31 Å, 1.0 μB", "binding_eV": {"r²SCAN": 2.14, "HSE06": 2.0}}, "+1": {"r²SCAN at the core": "3 Si at 2.09–2.25 Å, 0.0 μB", "r²SCAN in the perfect crystal": "4 Si at 2.32–2.33 Å, 0.0 μB", "binding_eV": {"r²SCAN": 2.36, "HSE06": 2.33}}, "0": {"r²SCAN at the core": "3 Si at 2.08–2.28 Å, 1.0 μB, but not stable while the clean core is neutral, so the core itself may hold these carriers", "r²SCAN in the perfect crystal": "leaves electrons in a band"}, "−1": {"r²SCAN at the core": "leaves electrons in a band", "r²SCAN in the perfect crystal": "not calculated"}}, "charge_levels": {"about": "Transitions between the charges that count, in eV above the perfect crystal's valence edge, so with no shallow, hydrogen-like ones. HSE06 has only the charges that r²SCAN makes stable, or nearly so, in or near its gap, at the core or in the crystal. The core's are given only within the window in which the clean core stays neutral, as judged by the clean array's bands and by opening a bond to trap two carriers.", "r²SCAN": {"crystal's_gap": 1.72, "in_the_perfect_crystal": {"+3/+2": 0.97, "+2/+1": 1.29}, "window": [0.28, 1.72], "at_the_core": {"+3/+2": 0.35, "+2/+1": 1.07}, "binding_eV_with_the_Fermi_level_at_the_window's_ends": [1.52, 2.36]}, "HSE06": {"crystal's_gap": 2.23, "in_the_perfect_crystal": {"+3/+2": 1.43, "+2/+1": 1.76}, "window": [0.49, 2.23], "at_the_core": {"+3/+2": 0.77, "+2/+1": 1.43}, "binding_eV_with_the_Fermi_level_at_the_window's_ends": [1.34, 2.33]}}, "by_place": {"about": "r²SCAN's binding at each unlike place that it relaxed, with the charge +1 there and in the perfect crystal.", "columns": ["x from the core's middle (Å)", "y", "the clean site's volume (% over the crystal's)", "nearest atoms", "binding (eV)"], "rows": [[0.4, -0.4, -5.7, "3 Si at 2.09–2.25 Å", 2.36], [0.4, -0.3, -5.6, "3 Si at 2.09–2.24 Å", 2.35], [-1.4, -2.7, 4.6, "3 Si at 2.12–2.33 Å", 1.74], [-7.7, -7.7, 0.3, "4 Si at 2.31–2.34 Å", 0.15, "between the dislocations"]]}, "structures_in_r²SCAN": {"about": "Of the main states. Atoms are given in Å from the guest, with z along the line, and at the core y normal to {111}. The crystal's nearest neighbours are 1.89 Å apart. A Löwdin charge depends on its basis, and suits only a comparison of the two places.", "clean_core": {"period_ang": 6.16, "in_6.16_ang_of_line": {"rings_of_3_4_5_or_7_atoms": {"5": 4, "7": 8}, "atoms_without_their_four_usual_neighbours": {"C bonded to 1 C and 3 Si": 2, "Si bonded to 3 C and 1 Si": 2}}, "shortest_and_longest_bonds_ang": {"Si–C": [1.82, 2.04], "C–C": [1.68, 1.68], "Si–Si": [2.52, 2.52]}, "least_and_greatest_bond_angle_deg": [89, 128]}, "at_the_core": {"ang_from_the_core's_middle": 0.5, "clean_site's_Voronoi_volume_percent_over_the_crystal's": -5.7, "clean_site's_neighbours": {"C": 1, "Si": 3}, "electron's_potential_energy_at_the_clean_site_over_the_far_atoms'_eV": -0.74, "nearest_atoms": "3 Si at 2.10–2.29 Å", "ang_off_its_site": 0.24, "host_atoms_that_moved_over_0.3_bonds": 1, "Lowdin_charge_e": 0.16, "moment_added_to_the_cell_muB": 1.0, "guest's_Hirshfeld_moment_muB": 0.04, "charge_correction_eV": 0.37, "atoms": ["Cl 0.00 0.00 0.00", "Si -1.46 1.07 -1.05", "Si 2.03 0.86 -0.14", "Si -0.05 -2.15 -0.80", "C 0.14 -0.07 2.67", "C 0.90 -2.49 0.82", "C -2.91 0.21 -0.28", "Si -0.02 -1.86 2.35", "C 2.68 0.08 1.35", "C 1.61 2.62 0.27", "C 2.56 0.09 -1.78", "C -1.15 2.82 -0.76", "C -1.83 -2.37 -1.21", "Si -2.78 -1.69 0.20"]}, "in_the_perfect_crystal": {"nearest_atoms": "4 Si at 2.29 Å", "ang_off_its_site": 0.0, "host_atoms_that_moved_over_0.3_bonds": 0, "Lowdin_charge_e": 0.15, "moment_added_to_the_cell_muB": 0.0, "charge_correction_eV": 0.86, "atoms": ["Cl 0.00 0.00 0.00", "Si -1.08 0.77 -1.86", "Si -1.08 0.77 1.86", "Si 0.00 -2.29 0.00", "Si 2.16 0.77 0.00", "C 0.00 0.00 3.10", "C 0.00 0.00 -3.10", "C 2.69 0.00 1.56", "C 0.90 -2.54 1.56", "C 2.69 0.00 -1.56", "C 0.90 -2.54 -1.56", "C 1.79 2.54 0.00", "C -1.80 -2.54 0.00", "C -2.70 0.00 -1.55", "C -0.90 2.54 1.55", "C -2.70 0.00 1.55", "C -0.90 2.54 -1.55"]}}, "run_times": ["r²SCAN relaxation of the host alone in the dipole's cell, with a search for lower electronic states, in our DFT code (576 atoms): 334 s on 16 vCPUs (AMD EPYC).", "a search of a defect's sites and shapes, with the learned potential PET-MAD, 2 runs (576 atoms): 258 to 383 s each on 16 vCPUs (AMD EPYC).", "r²SCAN relaxation of the defect in the dipole's cell, with a search for lower electronic states, in our DFT code, 15 runs (576 atoms): 20 to 31 s each on one H100.", "relaxations with a learned potential, and not DFT, 10 runs (576 atoms): 4 to 10 s each on one shared H100.", "r²SCAN relaxation of the host after the guest has left, in the dipole's cell, with a search for lower electronic states, in our DFT code, 4 runs (576 atoms): 20 to 30 s each on one H100.", "HSE06 single point of the defect in the dipole's cell, with a search for lower electronic states, in our DFT code, 4 runs (576 atoms): 31 to 33 s each on one H100.", "HSE06 single point of the host alone in the dipole's cell, with a search for lower electronic states, in our DFT code (576 atoms): 31 s on one H100.", "r²SCAN relaxation of carriers that the clean core traps, in the dipole's cell, with a search for lower electronic states, in our DFT code, 4 runs (576 atoms): 308 to 1,838 s each on 16 vCPUs (AMD EPYC).", "HSE06 single point of carriers that the clean core traps, in the dipole's cell, with a search for lower electronic states, in our DFT code (576 atoms): 28 s on one H200.", "HSE06 single point of carriers that the clean core traps, in the dipole's cell, with a search for lower electronic states, in our DFT code (576 atoms): 31 s on one H100.", "dielectric-dependent r²SCAN hybrid single point of the defect in the dipole's cell, with a search for lower electronic states, in our DFT code (576 atoms): 39 s on one H100.", "dielectric-dependent r²SCAN hybrid single point of the host alone in the dipole's cell, with a search for lower electronic states, in our DFT code (576 atoms): 40 s on one H200.", "r²SCAN relaxation of the host alone in the perfect supercell, with a search for lower electronic states, in our DFT code (576 atoms): 245 s on 16 vCPUs (AMD EPYC).", "r²SCAN relaxation of the defect in the perfect supercell, with a search for lower electronic states, in our DFT code, 4 runs (576 atoms): 19 to 36 s each on one H100.", "HSE06 single point of the defect in the perfect supercell, with a search for lower electronic states, in our DFT code, 3 runs (576 atoms): 30 to 31 s each on one H100.", "HSE06 single point of the host alone in the perfect supercell, with a search for lower electronic states, in our DFT code (576 atoms): 29 s on one H200.", "dielectric-dependent r²SCAN hybrid single point of the defect in the perfect supercell, with a search for lower electronic states, in our DFT code (576 atoms): 39 s on one H100.", "dielectric-dependent r²SCAN hybrid single point of the host alone in the perfect supercell, with a search for lower electronic states, in our DFT code (576 atoms): 36 s on one H200."]}